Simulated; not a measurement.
{"formula": "FeAl12", "space_group": "Im-3", "property": "Bader charges", "method": {"name": "r²SCAN, with Bader's analysis of the density", "program": "our DFT code", "known_error": "In our tests on over 100 crystals, our DFT code's and VASP's mean charges of an element differed by 0.01 e in the median, and by about 0.3 e at most, in perchlorates, where our DFT code's match a calculation with all the electrons."}, "notes": ["A Bader charge is not an oxidation state: in a salt it's usually smaller, and in an alloy it also counts how the atoms share the space.", "Our own script averages the atoms' charges, and gives any maximum of the density on a bond between two like atoms of a non-metal or metalloid to those atoms.", "Electrons between the atoms, as in an electride, count as an atom's unless the density has a maximum there.", "The remaining notes are on the crystal's structure and ground state.", "r²SCAN puts the magnetic metals Cr, Fe and Co too low in energy beside many of their compounds, so one that has been made can seem unstable, most of all where that element is among its competing phases.", "r²SCAN can give a metal moments that are too large, or that the real one lacks, and can choose the wrong order."], "structure": {"cell": {"a": 7.426}, "sites": [["Fe", "2a", 0, 0, 0], ["Al", "24g", 0, 0.1874, 0.3051]], "relaxed_in": "r²SCAN", "starting_structure": "a calculated one, made by putting other elements into a structure from the Materials Project or the Crystallography Open Database and relaxing it with the learned potential PET-OMat"}, "values": {"mean_charges_e": {"Fe": -2.62, "Al": 0.22}, "mean_basin_volumes_Å3": {"Fe": 22.9, "Al": 15.2}}, "ground_state": {"method": "r²SCAN", "program": "our DFT code", "energy_above_hull_meV_per_atom": 24, "magnetic_order": "antiferromagnetic"}, "run_times": {"this_property": ["Our DFT code, r²SCAN single point with Bader charges (26 atoms, 250 k-points, spin-polarised): 85 s on 16 vCPUs (AMD EPYC)."]}}